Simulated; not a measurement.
{"formula": "MnCr4Te8", "space_group": "R-3m", "property": "magnetic ground state among collinear orders", "method": {"name": "r²SCAN+rVV10", "program": "dft", "known_error": "On metals of V to Ni other than oxides and halides in our tests, it told rightly whether a magnet has a net moment or is an antiferromagnet in 82 of 96, made strong magnets' net moments 14% too large on average, and gave moments to 13 of 22 that have no magnetic order. Its competing phases and elements may have used any of our builds. Put on one zero, their energies agreed within 0.13 meV per atom in nine of ten, but about one magnetic run in fifty ended in another state."}, "notes": ["The moments are spins alone, and a site's is that within a sphere whose radius is about 0.4 of its atom's shortest bond.", "A label such as Cr1 counts that element's sites, in the structure's order.", "The values with spin–orbit coupling rest on a further run, with no atom moved and the spins started along c. All the others leave it out.", "The polarisation is averaged over about 0.1 eV.", "Moments that are too large can reverse the polarisation's sign, as they do in iron.", "In our tests, without rVV10, r²SCAN made most magnetic metals' net moments too large, a few by over half. A weak moment can be several times too large, and even a large one may not be real."], "caution": "Some of these results are doubtful; see the notes after them.", "structure": {"cell": {"a": 7.777, "c": 19.468}, "sites": [["Mn", "3a", 0, 0, 0], ["Cr", "3b", 0, 0, 0.5], ["Cr", "9d", 0.5, 0, 0.5], ["Te", "6c", 0, 0, 0.2465], ["Te", "18h", 0.1657, 0.8343, 0.0868]], "relaxed_in": "r²SCAN+rVV10", "starting_structure": "a calculated one from the Alexandria database"}, "values": {"magnetic_order": "ferromagnetic", "kind_of_order_is_decided_in_this_method": true, "net_moment_μB_per_formula_unit": 15.72, "magnetisation_T": 0.54, "site_moments_μB": {"Mn": 4.22, "Cr1": 3.4, "Cr2": 3.09, "Te1": -0.24, "Te2": -0.17}, "spin_polarisation_at_fermi_level_percent": 37, "with_spin_orbit": {"sizes_of_spin_moments_μB": {"Mn": 4.23, "Cr": {"from": 3.1, "to": 3.42}, "Te": 0.17}, "net_spin_moment_μB_per_formula_unit": 16.02}, "without_it_on_the_same_k_points": {"sizes_of_spin_moments_μB": {"Mn": 4.22, "Cr": {"from": 3.09, "to": 3.41}, "Te": 0.17}, "net_spin_moment_μB_per_formula_unit": 15.9}, "list_of_orders": [{"order": "parallel spins", "energy_meV_per_magnetic_atom": 0}, {"order": "spins opposed in 1/3 of the Cr1–Cr2 pairs at 3.89 Å, 1/3 of the Cr2–Mn pairs at 3.95 Å and none of the Cr1–Mn pairs at 5.54 Å", "energy_meV_per_magnetic_atom": 56}, {"order": "spins opposed in none of the Cr1–Cr2 pairs at 3.89 Å, half of the Cr2–Mn pairs at 3.95 Å and half of the Cr1–Mn pairs at 5.54 Å", "energy_meV_per_magnetic_atom": 56}, {"order": "Cr opposed to Mn (spins opposed in none of the Cr1–Cr2 pairs at 3.89 Å, all of the Cr2–Mn pairs at 3.95 Å and all of the Cr1–Mn pairs at 5.54 Å)", "energy_meV_per_magnetic_atom": 110}]}, "ground_state": {"method": "r²SCAN+rVV10", "program": "dft", "energy_above_hull_meV_per_atom": 24}, "notes_on_the_results": {"notes": ["By their coarse meshes of k-points, the list's energies can be several meV off.", "The pairs that Te bridges at over 140° are Cr–Te–Mn at 5.54 Å (177°).", "This is the lowest state found from ten collinear starts. The list's distances and energies, per Mn or Cr atom, are from rougher runs with fewer k-points, on the structure relaxed from parallel spins. With the two compared states relaxed and with the full k-points, the best other state lies 51 meV per Mn or Cr atom higher. The list leaves out further states, from +64 up."]}}